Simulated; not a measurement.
{"step": "AlCl3I* → AlCl2I* + Cl*", "face": "θ-CuAl₂(101)", "about": "Part of a network of reactions for the thermal atomic layer deposition of CuAl2 on itself. The slab was cut from the crystal at rev-vdW-DF2's lattice (a = 6.044, c = 4.870 Å), and is 6.3 Å thick, with its lowest 42% of atoms held and Al and Cu outermost. In rev-vdW-DF2 its surface energy is 20% above that of the lowest face that was tried, (001), at chemical potentials midway between those of the film's equilibria with its two neighbouring solids. In rev-vdW-DF2's tests of this slab with Cl, CO and an adatom, a finer k-mesh than the energies' moved an energy of adsorption by up to 0.03 eV (2.5%), a wider cell (where the site was the same) by 0.01 eV (1.1%), and more held layers by 0.11 eV (10.4%), where the percentages are of those energies' mean size. By rev-vdW-DF2's static energies this ending would take up more Al even at the film's Al-poor limit, so a lone fragment here binds to a face that would probably be partly covered. The film is taken to be this form of the crystal, though it may grow in another, or be amorphous.", "method": "Plane-wave PAW DFT in our DFT code. rev-vdW-DF2 made the structures and vibrations, from starts that learned potentials proposed, and r²SCAN+rVV10, optB88-vdW and RPBE are single points on those structures. optB88-vdW is close kin to rev-vdW-DF2, so their agreement shows little, and RPBE has no dispersion, so it binds large fragments too weakly. A star marks what is adsorbed. Each fragment is alone in its cell on a clean face, where a film that grows is crowded and rough. Energies are electronic, with no zero-point energy unless they say so. The slab is Al48Cu24, with its lowest 30 atoms held, in a cell of 1.41 nm² by 25 Å, with a dipole correction. Its k-mesh is 2×2 shifted for structures and 3×3 shifted for energies, which are extrapolated from a Gaussian smearing of 0.2 eV. Each energy had a search for lower electronic states. rev-vdW-DF2's also tested for a magnet, and the other methods have spin only where it found one. Wavenumbers are with the slab held still, so by the reduced mass the stretch of a bond to one of its atoms is too low, by up to about half where that atom is much the lighter. Reactants and products are each at their lowest found, and apart, from runs that aren't among those timed here. Atoms count as bonded within 1.22 times the sum of their covalent radii plus 0.1 Å, and hollows of different stacking aren't told apart.", "search": "The learned potential PET-MAD began 18 scans and 40 guesses with the bonds half made, and refined the lowest, which it also tried at 24 other places. Another learned potential climbed from 32 copies of the lowest tops. DFT tried 1 of the lowest paths, and a lower one may exist. Moves between sites and conformers are taken to be faster than the step. One calculator jumped between all these structures, which is the likely cause of any warning on its trajectory's energy.", "known_errors": ["Against 15 barriers of small molecules on Ru, Rh, Ir and NiAl, derived from measurements (three are those of functionals that match molecular beams, one of them RPBE), the mean absolute error was 0.41 eV (46% of the mean size) in rev-vdW-DF2, 0.50 (55%) in r²SCAN+rVV10, 0.35 (39%) in optB88-vdW and 0.16 (18%) in RPBE. On average rev-vdW-DF2 put the 7 from the gas 0.56 eV (77%) too low, the 5 splittings on the surface 0.29 eV (31%) too low and the 3 recombinations 0.28 eV (22%) too high. In rev-vdW-DF2, 29 differences between them of over 0.2 eV (0.87 on average) were 58% off, and 86% had the right sign. So rev-vdW-DF2 missed our pass mark (0.2 eV and 25%, with differences under 50% off and 85% right in sign). RPBE met it. Trends between faces are barely tested. No measured case had a halogen, a precursor or a large ligand, or was on Mo or a silicide.", "In all 26 whole reactions that were checked against tabulated enthalpies (of metal halides, carbonyls and RuO₄), all four methods put the way from the gaseous precursor to the film too far uphill, by a mean 1.6 to 1.9 eV a molecule (47% to 57% of the mean size). Their spread doesn't show this error, and how it's shared among the steps is unknown.", "A random 162 steps were searched again on PET-MAD alone, about three times as hard and from another seed. In rev-vdW-DF2 its top was over 0.1 eV lower (about 14% of a typical barrier) in 24, and that much higher in 11. Only 10 of the lower ones were converged saddles that lead to the products, and those were at most 0.5 eV lower.", "As a test of the program alone, VASP made r²SCAN+rVV10 single points on the same structures for 1099 steps of smaller fragments without spin. Its barriers differed from our DFT code's by a mean 0.004 eV (0.6% of their mean size), and by at most 0.03."], "outcome": "The top is a saddle that was converged on DFT's forces, with a negative curvature along its mode. DFT relaxations from its two sides gave the structures before and after it. Those could stop at 0.05 eV/Å, so either may be a shelf and no true minimum.", "top_above_the_reactants_eV": {"rev-vdW-DF2": 0.01, "r²SCAN+rVV10": 0.0, "optB88-vdW": 0.0, "RPBE": 0.0, "range": "0.01 eV, of values near zero (0.01 eV without RPBE)"}, "reaction_energy_eV": {"rev-vdW-DF2": -0.52, "r²SCAN+rVV10": -0.74, "optB88-vdW": -0.49, "RPBE": -0.72, "range": "0.25 eV, 40% of their mean size (0.25 eV without RPBE)", "signs": "agree"}, "rates": {"about": "By transition-state theory, at kT/h over the highest in free energy of the top and the two sides, with no tunnelling, diffusion or count of equivalent paths. Where two fragments meet, a constant is per site, and is to be multiplied by both coverages. The adsorbate's atoms vibrate harmonically on a rigid slab, with imaginary modes and those under 50 cm⁻¹ raised to that, which understates the entropy of what is loosely bound.", "°C": [200, 300, 400], "forward": {"rev-vdW-DF2_zero_point_change_to_the_top_eV": 0.0, "rev-vdW-DF2_prefactor_over_the_top_at_300_°C_per_s": "2.5e+12", "log10_rate_constant_per_s": {"rev-vdW-DF2": [12.4, 12.4, 12.4], "r²SCAN+rVV10": [12.5, 12.5, 12.4], "optB88-vdW": [12.4, 12.4, 12.4], "RPBE": [12.5, 12.5, 12.5], "range": [0.1, 0.1, 0.1], "range_without_RPBE": [0.1, 0.1, 0.0]}}, "backward": {"rev-vdW-DF2_zero_point_change_to_the_top_eV": -0.01, "rev-vdW-DF2_prefactor_over_the_top_at_300_°C_per_s": "1.6e+12", "log10_rate_constant_per_s": {"rev-vdW-DF2": [6.7, 7.6, 8.3], "r²SCAN+rVV10": [4.4, 5.8, 6.8], "optB88-vdW": [7.0, 7.9, 8.5], "RPBE": [4.6, 6.0, 6.9], "range": [2.6, 2.1, 1.7], "range_without_RPBE": [2.6, 2.1, 1.7]}}}, "in_rev-vdW-DF2": {"apart": {"AlCl3I*": "Al to 1 Al and 1 Cu; Cl to 1 Al (×2); I to 1 Al", "AlCl2I*": "Al to 1 Al and 1 Cu; Cl to 1 Al; I to 1 Al", "Cl*": "Cl to 1 Al and 1 Cu"}, "along_the_path": {"before": {"eV_against_the_top_on_the_structures_mesh": -0.01, "parting_Al1–Cl4_Å": 2.54, "bonded": "Al to 1 Al and 1 Cu; Cl to 1 Al (×2); I to 1 Al"}, "top": {"eV_against_the_top_on_the_structures_mesh": 0.0, "parting_Al1–Cl4_Å": 2.83, "bonded": "Al to 1 Al and 1 Cu; Cl to 1 Al (×2); I to 1 Al"}, "after": {"eV_against_the_top_on_the_structures_mesh": -0.12, "parting_Al1–Cl4_Å": 3.86, "bonded": "Al to 1 Al and 1 Cu; Cl to 1 Al and 1 Cu; I to 1 Al"}}, "at_the_top": {"bonds_to_the_slab_Å": {"Al1–Cu(s)": [2.39], "Al1–Al(s)": [3.09], "Cl3–Al(s)": [2.42], "Cl4–Al(s)": [2.27], "I5–Al(s)": [2.67]}, "own_bonds_Å": {"Al1–Cl2": 2.12, "Al1–Cl3": 2.35, "Al1–Cl4": 2.83, "Al1–I5": 2.89}, "bader_charge_e": -1.14, "bader_charges_e": {"Al1": 1.99, "Cl2": -0.79, "Cl3": -0.86, "Cl4": -0.82, "I5": -0.66}, "work_function_eV": {"clean": 4.6, "with_it": 5.12}, "d_band_centre_of_the_bonded_atoms_when_clean_eV": -3.3, "largest_move_of_a_slab_atom_Å": 0.34, "wavenumbers_cm-1": "57i 27 28 53 59 74 91 101 123 138 177 208 246 280 510", "structure_Å": "Al1 0.00 0.00 1.99; Cl2 -0.95 0.40 3.85; Cl3 1.62 1.69 2.05; Cl4 -1.69 -2.26 1.84; I5 2.02 -2.01 2.43; Cu(s) -0.22 0.03 -0.39; Al(s) 1.48 -1.66 -0.16; Al(s) 1.79 1.63 -0.37; Al(s) -1.30 -2.29 -0.40"}}, "run_times": ["a search for a fragment's poses with the learned potential PET-MAD (77 atoms): 665 s on 16 vCPUs (AMD EPYC).", "a search for a step's saddles with the learned potential PET-MAD (77 atoms): 500 s on 16 vCPUs (AMD EPYC).", "rev-vdW-DF2 search for a saddle and its ends in our DFT code, with the learned potential PET-MAD choosing the steps (77 atoms): 383 s on 16 vCPUs (AMD EPYC).", "rev-vdW-DF2 relaxation of a slab in our DFT code (72 atoms): 53 s on 16 vCPUs (Intel Xeon).", "rev-vdW-DF2 single point on a slab in our DFT code, with a search for lower electronic states, 3 runs (72 to 77 atoms): 18 to 530 s each on 16 vCPUs (AMD EPYC, Intel Xeon).", "r²SCAN+rVV10 single point on a slab in our DFT code, with a search for lower electronic states, 2 runs (72 to 77 atoms): 148 to 322 s each on 16 vCPUs (AMD EPYC, Intel Xeon).", "optB88-vdW single point on a slab in our DFT code, with a search for lower electronic states, 2 runs (72 to 77 atoms): 32 to 62 s each on 16 vCPUs (AMD EPYC, Intel Xeon).", "RPBE single point on a slab in our DFT code, with a search for lower electronic states, 2 runs (72 to 77 atoms): 27 to 41 s each on 16 vCPUs (AMD EPYC, Intel Xeon).", "searches for saddles and their ends with a learned potential, and not DFT (77 atoms): 20 s on one shared H100.", "rev-vdW-DF2 force constants of an adsorbate by finite differences in our DFT code (77 atoms): 1,605 s on 16 vCPUs (Intel Xeon)."]}